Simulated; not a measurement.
{"formula": "KVO3", "space_group": "Pbcm", "property": "the electronic and static permittivities, Born charges and optical vibrations at Γ", "method": {"name": "the dielectric response, starting from the crystal as relaxed in r²SCAN", "program": "our DFT code", "run_in": "r²SCAN", "as_run": ["Our DFT code calculated the response to a field and the vibrations at Γ by perturbation theory in r²SCAN, for the relaxed crystal."], "by_quantity": ["birefringence: r²SCAN, of the electrons alone, at long wavelengths; in size", "refractive index: r²SCAN, of the electrons alone, at long wavelengths"], "in_general": "Perturbation theory gives the electronic permittivity and, except in most magnets, the Born charges. Where it can't take the ground state's functional, another stands in. Harmonic vibrations give the ions' part. Against measurements, r²SCAN's electronic permittivity was typically 5% off (HSE06's 2%), at worst 31% high or 66% low, and the top frequency 3%. Across 120 crystals, r²SCAN's static permittivity was typically 4% off below 20, and 21% above. Our DFT code gives the electrons' response and force constants. A repeat uses VASP. Our own scripts take slopes where runs give only forces or Berry phases, impose symmetry and sum rules, find the modes, and apply Gonze and Lee's formulas."}, "notes": ["Our DFT code calculated the response to a field and the vibrations at Γ by perturbation theory in r²SCAN, for the relaxed crystal."], "structure": {"cell": {"a": 5.189, "b": 10.683, "c": 5.653}, "sites": [["K", "4d", 0.0616, 0.1041, 0.25], ["V", "4d", 0.4761, 0.8396, 0.25], ["O", "4c", 0.4126, 0.25, 0], ["O", "4d", 0.1594, 0.851, 0.25], ["O", "4d", 0.3932, 0.4787, 0.25]], "relaxed_in": "r²SCAN", "starting_structure": "a measured one from the Crystallography Open Database"}, "values": {"electronic_permittivity": 3.15, "static_permittivity": 12.4, "refractive_index": 1.773, "birefringence": 0.126, "lowest_optical_vibration_at_Γ_in_cm⁻¹": 42, "highest_vibration_at_Γ_without_the_longitudinal_shift_in_cm⁻¹": 1001, "highest_vibration_at_Γ_with_the_longitudinal_shift_in_cm⁻¹": 1018}, "notes_on_the_results": {"notes": ["Electronic permittivity ε∞, with the ions held: 2.89 along a, 3.21 along b and 3.34 along c, with a mean of 3.15. Well below the gap and above the vibrations, the mean gives a refractive index of 1.773, and the birefringence is 0.126.", "Born charges in e, as means over directions: K +1.25 (principal values +1.09, +1.24 and +1.43), V +3.78 (principal values +2.97, +3.80 and +4.57), O1 −2.21 (principal values −4.90, −0.89 and −0.84), O2 −1.35 (principal values −2.42, −0.88 and −0.75), O3 −1.48 (principal values −2.82, −0.89 and −0.72).", "Static permittivity, with the ions free and the cell held: 6.29 along a, 6.05 along b and 24.8 along c, with a mean of 12.4. Of the 9.22 that the ions add to the mean, 6.24 comes from the vibration at 42 cm⁻¹ (kinetic energy 54% K and 40% O). The polar vibrations' mean frequency, weighted by what each adds and taken over inverse squares, is 50 cm⁻¹.", "Optical vibrations at Γ, without the longitudinal shift, run from 42 to 1001 cm⁻¹, and number 57. The lowest one's kinetic energy is 54% K and 40% O, and the highest one's 76% O and 24% V. With the field that a long polar wave brings, the highest frequency in any direction is 1018 cm⁻¹, and that vibration's kinetic energy is 69% O and 31% V."]}, "run_times": {"this_calculation": ["Our DFT code, r²SCAN DFPT Γ-point phonons, permittivity and Born charges with their ground state (20 atoms, 36 k-points, further k-points of its own for the field's response): 54 s on 16 vCPUs (Intel Xeon)."]}}